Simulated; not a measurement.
{"defect": "a vacancy of O", "place": "3.1 Å into the amorphous SiO₂ from interface 1, 4H-SiC(11-20) under SiO₂", "stack": "SiO₂ on 4H-SiC(11-20)", "series": ["the O vacancy in a stack of SiO₂ on 4H-SiC(11-20), by its depth at interface 1, 4H-SiC(11-20) under SiO₂"], "model": "The clean cell has 247 atoms and is 10.7 × 10.1 Å in the plane. It repeats 15 Å of 4H-SiC and 11 Å of amorphous SiO₂, with no vacuum. In the plane the 4H-SiC has r²SCAN's lattice constant (a = 3.078 Å). The film is one small, fully bonded network of about 2.2 g/cm³, which stands in for the glass. Interface 1 has seven Si–O, four C–Si and three C–O bonds to the film. Interface 2 has seven Si–O, five C–Si and two C–O bonds to the film. The cell is one of 48 networks that were annealed by switching bonds under a model of springs, with four H atoms on chosen sorts of site. The learned potential PET-MAD relaxed the lowest, and r²SCAN chose among eight for a low energy, a clean gap, a small field in the channel and a usual density. The cell was aged until 47 anneals and pushes with PET-MAD proposed nothing that r²SCAN put 0.01 eV lower. r²SCAN then relaxed its atoms and its period. A real interface has many local structures, and this is only one.", "method": "Plane-wave PAW DFT in our DFT code, with waves that fade out about a cutoff of 510 eV and end at 561, the one k-point (¼, ¼, ¼) and 0.01 eV of Gaussian smearing. The meta-GGA r²SCAN and the screened hybrid HSE06 each relaxed all the atoms, at a fixed lattice. The learned potential PET-MAD, which knows no charge, relaxed 48 starts near this site and proposed 10 forms. Rough neutral single points, and then the relaxed states' orbitals, suggested which charges could be stable with the Fermi level between about -1.6 and 4.7 eV on HSE06's scale below. No charge past ±4 was tried, nor past ±2 in a cell that differs from the clean one only by an O atom or an added H. r²SCAN relaxed the likeliest forms, and some that were built by rule, with the charge +2, +1 or 0. In each charge that it held, it also relaxed any new form among the lowest two that another learned potential found from those forms and 32 or more distortions. That search had two rounds, whose starts and forms are counted together, repeats included. The second had more and other distortions, and handed up to twice as many forms to r²SCAN. HSE06 relaxed the lowest of them and further starts, with the charge 0. Each charge's lowest state was then solved again, in every functional, with a free spin and a search for lower electronic states. A charge counts only if it stays at the defect. Its periodic images are removed by this study's own solution of Komsa and Pasquarello's model, with a Gaussian charge and a fitted dipole between layers of calculated permittivity, lined up at the far atoms. As a check, HSE06 relaxed each state again in a cell of twice the area, without that search. A layer's band edges are calculated apart, in the same functional on a k-mesh, and lined up by the potential at its inner atoms. They are the bulk material's, and lack a thin layer's confinement, though a monolayer's are those of the lone sheet. A crystal's have r²SCAN's shift from spin–orbit coupling, which nothing else has, and a glass's lie in the tails of its bands. No energy has vibrations or temperature.", "known_errors": "Against 10 measured levels of dangling bonds at Si and SiC under SiO₂, HSE06 was 0.58 eV off on average (28% of the gap). That failed our check, as it did no better between like cases than predicting no change. On Si its +1/0 levels were on average 0.31 eV too low (28%), and its 0/−1 levels 0.13 eV too high (12%). On SiC those of a C adatom over a second-layer C, which may not be the measured centre, were 2.01 eV too high (62%). On the hollow site, which was tried afterwards, its +1/0 level was 0.43 eV too low (13%), and its 0/−1 level 0.92 eV too high (28%). Against 46 measured levels of main-group defects in bulk crystals, placed in the middle of such stacks' channels, HSE06 gave a value for 43, and was 0.13 eV off on average (7% of the gap). That missed our marks, but beat predicting no change between like cases. Against 24 measured levels of transition metals placed likewise, HSE06 was 0.18 eV off on average (13% of the gap). That passed our check. Against 9 measured levels in insulators, which are less surely assigned, HSE06 gave a value for 7, and was 0.54 eV off on average (8% of the insulator's calculated gap), mostly too low. That missed our marks, but beat predicting no change between like cases. Against 36 measured valence offsets at insulators, HSE06 was 0.73 eV off on average (36% of their size), mostly too low. That missed our marks, but beat predicting no change between like cases. HSE06's isotropic hyperfine couplings were a median of 22% from 9 measured ones. That missed our marks, but beat predicting no change between like cases. A 4×4 k-mesh moved r²SCAN's formation energies of seven defects by up to 0.03 eV (about 1%) in a stack on Si that is 12 Å wide, and a Si vacancy's by 0.18 eV (about 5%) in one of 11 Å. The search for forms had one round unless the method says two, and it can miss a lower one, above all in a glass. After one round, a harder search put some charge over 0.1 eV lower in r²SCAN in 18 of 70 random defects, by 0.55 eV on average (19% of those formation energies) and up to 1.3. After two, a third round did so in 8 of 50 others, by 0.47 eV on average (23% of those formation energies) and up to 1.0. A state with fewer than two unpaired electrons had our DFT code's light search for lower electronic states, and its standard one lowered none of 180 such states. In 139 defects, VASP's r²SCAN levels on the same structures differed by 0.02 eV on average (0.8% of the first layer's HSE06 gap).", "notes": ["Other charges were tried only in r²SCAN, which gave none that HSE06 took up. This cell can't show a shallow level.", "The defect may have further levels in its own layer's wider gap, since a charge whose orbital lies in the bands of 4H-SiC can't be kept on it here."], "conventions": "Edges, levels and orbitals count from each functional's own valence edge of 4H-SiC, where that layer comes nearest to the defect. A formation energy has the Fermi level there, and exchanges atoms with O₂ molecules. Atoms keep their numbers in the clean stack. The near atoms' places count from the defect's centre, with z across the layers. Each is at its periodic image nearest that, so a bond may cross the cell's edge. An IAO charge is an atom's charge in our DFT code's intrinsic atomic orbitals.", "the_site_in_the_clean_stack_in_HSE06": {"atoms": [{"atom": "O210", "bonds_angstrom": ["Si 1.582", "Si 1.611"], "bond_angles_degrees": [148.2], "iao_charge": -0.91}], "distances_between_its_neighbours_angstrom": [3.07]}, "band_edges_eV": {"HSE06": {"4H-SiC": {"valence": 0.0, "conduction": 3.13}, "amorphous SiO₂": {"valence": -2.34, "conduction": 5.13}}, "HISS": {"4H-SiC": {"valence": 0.0, "conduction": 3.67}, "amorphous SiO₂": {"valence": -2.66, "conduction": 5.88}}, "TASK": {"4H-SiC": {"valence": 0.0, "conduction": 2.96}, "amorphous SiO₂": {"valence": -2.16, "conduction": 6.34}}, "r²SCAN": {"4H-SiC": {"valence": 0.0, "conduction": 2.6}, "amorphous SiO₂": {"valence": -1.93, "conduction": 4.43}}, "G₀W₀ from HSE06, in the bulk crystal, on HSE06's scale, with no like correction to the defect's levels": {"known_error": "G₀W₀'s edges aren't shown to be better than the hybrids'. It has no vertex terms or vibrations, its gap of Si is 1.41 eV, or 26% over the 1.12 measured at room temperature, and a start from r²SCAN made seven crystals' gaps 6 to 15% narrower.", "4H-SiC": {"valence": -0.68, "conduction": 3.01}}}, "lowest held charges as the Fermi level rises through the gap of 4H-SiC": {"HSE06": ["0"], "HISS": ["0"], "TASK": ["0"], "r²SCAN": ["0"]}, "charge_states": [{"charge": "0", "formation_energy_eV": {"HSE06": 5.05, "HISS": 5.46, "r²SCAN": 5.22}, "in_HSE06": {"net_spin_moment_mu_B": 0, "atoms": [{"atom": "Si189", "bonds_angstrom": {"O216": 1.659, "O197": 1.66, "O205": 1.697, "Si184": 2.39}, "bond_angles_degrees": [97.2, 97.4, 108.6, 109.6, 117.8, 125.8], "iao_charge": 1.29, "iao_charge_in_the_clean_stack": 1.8}, {"atom": "Si184", "bonds_angstrom": {"O220": 1.59, "O203": 1.619, "O212": 1.629, "Si189": 2.39}, "bond_angles_degrees": [103.5, 108.3, 108.8, 110.0, 110.9, 115.1], "iao_charge": 1.48, "iao_charge_in_the_clean_stack": 1.86}], "distances_across_the_defect_angstrom": {"Si189–Si184": 2.39}, "new_bonds_angstrom": {"Si184–Si189": 2.39}, "largest_move_of_a_host_atom_angstrom": {"within 5 Å": 0.82, "beyond": 0.3}, "included_correction_for_periodic_images_eV": 0.0, "near_atoms_angstrom": {"Si184": [-0.24, 0.26, 1.05], "Si189": [-0.01, 0.79, -1.27], "O220": [0.16, -1.25, 1.31], "O203": [-1.77, 0.48, 1.55], "O212": [0.62, 1.2, 2.06], "O197": [-1.23, 0.31, -2.29], "O205": [1.29, 0.36, -2.26], "O216": [-0.08, 2.44, -1.11], "Si172": [0.2, -2.84, 1.46], "O231": [2.76, -0.13, 1.89], "O238": [-1.03, -3.4, 0.56], "Si171": [2.0, 0.92, 2.85], "C148": [1.04, -0.02, -3.67], "O207": [1.66, -3.3, 0.97], "Si183": [-2.69, 1.62, 2.2], "H161": [-1.19, -2.21, -2.97], "Si157": [-0.7, 0.67, -3.83]}}, "change of HSE06's formation energy in a cell of twice the area, eV": -0.01}], "to_add_to_HSE06's_formation_energies_eV": {"with O from amorphous SiO₂ that is in equilibrium with the element Si": -4.29}, "charges_tried_and_not_held": {"r²SCAN": {"+2": "a hole lay in the stack's own filled states, wholly or in part", "+1": "a hole lay in the stack's own filled states, wholly or in part"}}, "agreement_of_the_functionals": {"formation_energies_of_one_sign": "1 of 1"}, "run_times": ["r²SCAN relaxation in our DFT code, 8 runs (246 to 247 atoms): 31 to 244 s each on 16 vCPUs (AMD EPYC, AMD EPYC 9755, Intel Xeon).", "search of the defect's forms with the learned potential PET-MAD, 2 runs (246 atoms): 367 to 435 s each on 16 vCPUs (AMD EPYC).", "r²SCAN single point with a search for lower states in our DFT code, 2 runs (246 to 247 atoms): 78 to 156 s each on 16 vCPUs (AMD EPYC, Intel Xeon).", "r²SCAN rough single points on the proposed forms in our DFT code, 2 runs (246 atoms): 20 to 115 s each on 16 vCPUs (Intel Xeon).", "relaxations with a learned potential, and not DFT, 2 runs (246 atoms): 6 to 10 s each on one shared H100.", "HSE06 relaxation in our DFT code, 2 runs (246 to 247 atoms): 183 to 332 s each on 16 vCPUs (AMD EPYC, Intel Xeon).", "HSE06 single point with a search for lower states in our DFT code (247 atoms): 29 s on one H200.", "HSE06 single point with a search for lower states in our DFT code (246 atoms): 703 s on 16 vCPUs (AMD EPYC).", "HISS single point with a search for lower states in our DFT code (246 atoms): 1,417 s on 16 vCPUs (Intel Xeon).", "HISS single point with a search for lower states in our DFT code (247 atoms): 47 s on one H200.", "TASK single point with a search for lower states in our DFT code, 2 runs (246 to 247 atoms): 69 to 106 s each on 16 vCPUs (AMD EPYC, Intel Xeon 6975P-C).", "HSE06 relaxation in our DFT code, 2 runs (493 to 494 atoms): 523 to 749 s each on 32 vCPUs (AMD EPYC)."]}